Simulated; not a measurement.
{"formula": "NH4CsF2", "space_group": "Pnma", "property": "point defect", "of": {"defect": "N vacancy"}, "method": {"name": "DD-RSH-CAM supercell at one k-point, with the atoms held where r²SCAN left them after a search in PBEsol, and corrected for its size", "program": "VASP 6.6.1, with our DFT code for the band gap and the permittivities, and pydefect 0.10.1 for the correction", "known_error": "Seven anion vacancies' levels were 0.2 eV from measured ones on average."}, "notes": ["Charges from +3 to +1 were calculated, in a supercell of 128 atoms whose images lie 11.0 Å apart. There, at one mean-value k-point, away from Γ, VASP relaxed nine defect structures with PBEsol, and then, with r²SCAN, the best at each charge that the defect held. A relaxation stops, often at its first step in the second functional, once it is predicted to gain under 4 meV more in the first or 8 meV in the second, and that gain is counted. One that runs out of steps may have up to 50 meV left. The size correction (after Kumagai and Oba) uses a static permittivity of 6.5 to 9.2 by axis.", "VASP then ran DD-RSH-CAM on four of the defect's structures and on the perfect cell, with the atoms held. Those are the states that were stable in r²SCAN or might become so, and the hybrid hasn't tested any other charge. The valence-band top is the perfect cell's highest level, moved by r²SCAN's step from its k-point to the true top, and the gap of 11.5 eV is DD-RSH-CAM's by our DFT code. DD-RSH-CAM's share of exact exchange falls from 100% at short range to 47% at long range, which is the inverse of the crystal's electronic permittivity, and is half way between at 0.4 Å.", "In our tests on seven alkali halides, DD-RSH-CAM's gap was within 0.45 eV of the measured one in five, and 0.8 and 1.3 eV too wide in the two fluorides. So this gap may be too wide, and levels may lie nearer one edge or both than is given.", "The remaining notes are on the crystal's structure and ground state.", "The gap in r²SCAN is typically 20 to 30% too narrow, by our tests."], "caution": "Some of these results are doubtful; see the notes after them.", "structure": {"cell": {"a": 7.189, "b": 4.139, "c": 13.622}, "sites": [["Cs", "4c", 0.1084, 0.25, 0.1444], ["N", "4c", 0.3574, 0.25, 0.8934], ["H", "4c", 0.2658, 0.25, 0.8331], ["H", "4c", 0.4895, 0.25, 0.8639], ["H", "8d", 0.1698, 0.545, 0.4361], ["F", "4c", 0.1365, 0.25, 0.7398], ["F", "4c", 0.2593, 0.25, 0.4984]], "relaxed_in": "r²SCAN", "starting_structure": "a calculated one from the Materials Project"}, "values": {"host_band_gap_eV": 11.54, "stable_charges": null, "transition_levels": [{"charges": "+3/+1", "above_valence_band_eV": null, "below_conduction_band_eV": null}, {"charges": "+1/0", "above_valence_band_eV": null, "below_conduction_band_eV": null}]}, "ground_state": {"method": "r²SCAN", "program": "our DFT code", "energy_above_hull_meV_per_atom": 0, "magnetic_order": "none"}, "notes_on_the_results": {"notes": ["The study in r²SCAN has these doubts. At a charge of +2 the electron is loosely trapped. In our tests such ones came out up to 1.1 eV deeper than in HSE06, so that charge's energy and levels aren't settled. That charge may be the lowest in mid-gap, so the energy there isn't settled. A separate search, for the crystal's doping limits, found this defect lower, with a formation energy at the valence-band top of 6.65 eV at a charge of −1. So which charges are stable isn't settled, nor is any level or energy that this undercuts. The hybrid ran only on its structures, so a level beside a charge of +1, 0 and −1 isn't settled here either.", "As the Fermi level rises through the gap, the defect's charge seems to go from +3 to +1, then 0. (+3/+1) isn't settled, and came out 6.91 eV above the valence-band top and 4.64 eV below the conduction-band bottom. It takes more than one electron at once (negative U), and there the charge +2 lies 1.17 eV higher. (+1/0) isn't settled: at a charge of 0, its electron might trap itself in so polar a crystal, and no distortion that would trap it was calculated. It isn't known whether the defect can turn negative.", "Counting from the valence-band top, the study from r²SCAN's energies, in HSE06's gap of 7.7 eV, has (+3/+2) at 3.30 eV; (+2/+1) unsettled at 4.22 eV; (+1/0) not settled. That puts (+3/+2) 4.42 eV below HSE06's conduction-band bottom. That study's energy at a charge of +2 isn't plain r²SCAN's, whose self-interaction tends to spread a carrier. The trapped electron's energy is taken from its orbital, as calculated in the same structure without that carrier. Not all of that study's levels are settled.", "At a charge of +3, one F atom nearby moves 1.8 Å towards the site, and then has 1 H at 1.08 Å, while one other F atom moves 1.3 Å towards the site. At a charge of +1, one H atom nearby moves 1.1 Å, into the empty site, and then has 3 H at 1.11 to 1.29 Å, while one other H atom moves 0.8 Å away from the site.", "At a charge of +1, DD-RSH-CAM leaves a force of 2.0 eV/Å, net of any in the perfect cell, on an atom, so that state might gain up to some tenths of an eV by relaxing. With self-interaction taken out, the study in r²SCAN traps an electron 4.42 eV from the conduction-band bottom, at a charge of +2. Methods can differ by half an eV or more on such a carrier, even on one structure.", "At a charge of +1 it has in effect become H on N's site beside a vacancy of H. No barrier to that change was calculated, so a plain vacancy may persist, with other levels. Only the nearest neighbours are listed, so longer bonds may be left out."]}, "run_times": {"this_property": ["Our DFT code, r²SCAN DFPT permittivity and Born charges with their ground state (32 atoms, 24 k-points, further k-points of its own for the field's response): 14 s on 16 vCPUs (AMD EPYC).", "Our DFT code, RPA@r²SCAN dielectric matrix at one q-point with its ground state (32 atoms, 2 k-points, 1,691 empty bands, 150 eV screening cutoff): 65 s on 16 vCPUs (AMD EPYC).", "Our DFT code, DD-RSH-CAM single point (32 atoms, 18 k-points): 63 s on 16 vCPUs (AMD EPYC).", "Our DFT code, DD-RSH-CAM's screened stand-in single point with band energies (32 atoms, 18 k-points, bands at 1 k-point): 93 s on 16 vCPUs (AMD EPYC).", "Our DFT code, r²SCAN single point (32 atoms, 24 k-points): 13 s on 4 vCPUs (AMD EPYC).", "Our DFT code, r²SCAN single point (32 atoms, 96 k-points): 8 s on 16 vCPUs (AMD EPYC).", "Our DFT code, HSE06 single point with band energies (32 atoms, 18 k-points, bands at 1 k-point): 39 s on 16 vCPUs (AMD EPYC).", "Our DFT code, r²SCAN single point with band energies (32 atoms, 48 k-points, bands at 4 k-points): 22 s on 4 vCPUs (AMD EPYC).", "Our DFT code, r²SCAN DFPT Γ-point phonons, permittivity and Born charges with their ground state (32 atoms, 24 k-points, further k-points of its own for the field's response): 57 s on 16 vCPUs (AMD EPYC).", "pydefect, finite-size charge corrections, 26 runs: 2 to 11 s each on 4 vCPUs (AMD EPYC), summing to 91 s.", "Its runs, timed or not, include those on the perfect crystal, and the semilocal search for the defect's structures."]}}